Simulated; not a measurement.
{"formula": "VOBr", "space_group": "Pmmn", "property": "one free layer's structure and bands, and the energy to peel it off the crystal", "method": {"name": "r²SCAN+U+rVV10 (U = 1 eV on V), with HSE06 for the gap that is marked so", "program": "dft", "known_error": "Layers with moments or a Hubbard U are all but untested against measurement, and in our tests of r²SCAN+rVV10 on others its exfoliation energies lay within the wide scatter of measurements for three crystals and 35% under the one measurement for a fourth, the gaps of 11 monolayers were on average a fifth narrower than tunnelling spectra give on a substrate (which itself narrows them), and the ionisation energies of three dichalcogenides were within 0.15 eV of the usual values on a substrate, so that with the narrow gaps their affinities came out 0.4 to 0.6 eV too large, while wide-gap BN's ionisation energy was 1.5 eV too small. Those tests were all without HSE06."}, "notes": ["The gap is called direct or indirect in the zone of the layer's magnetic cell.", "Here k is in the reciprocal vectors of the layer's cell.", "The layer's gap and levels depend on the Hubbard U, and on the program: in our tests on three such layers, two programs' gaps differed by 0.03 to 0.5 eV.", "The layer's values leave out spin–orbit coupling.", "The free layer keeps the order of spins that it has within the crystal, and no other was tried.", "The crystal's spins or orbitals distort it. The bulk structure given here averages that out, but the layer keeps it, and its strain and contacts are counted from the distorted crystal.", "The shortest contact between the crystal's layers is Br–Br.", "The layer was relaxed with about 14 Å of vacuum between its images, keeping its symmetry, and wasn't tested for distortions or unstable vibrations. Its cell is converged to about 0.3% by its stress, with any steps made between relaxations in fixed cells.", "The space group and the ground state are the bulk crystal's, as are the sizes of the errors in the later notes, though their warnings about the method hold for the layer too.", "The remaining notes are on the crystal's structure and ground state.", "In our tests on oxides, the gap in r²SCAN with a U missed measured ones by 0.5 eV on average, and was about as often too wide as too narrow.", "r²SCAN+U+rVV10 can choose the wrong magnetic order, or give one to a crystal that really has none."], "caution": "Some of these results are doubtful; see the notes after them.", "structure": {"free_layer": {"layer_group_in_its_standard_setting": "p112/a", "cell": {"a": 5.06, "b": 5.101, "gamma": 95.43}, "columns": ["element", "x", "y", "height_Å", "moment_within_its_sphere_μB"], "atoms": [["V", 0.0, 0.75, -0.9, 1.52], ["V", 0.5, 0.25, -0.9, -1.52], ["V", 0.0, 0.25, 0.9, 1.52], ["V", 0.5, 0.75, 0.9, -1.52], ["O", 0.25, 0.5, -0.338, 0.0], ["O", 0.75, 0.0, -0.338, 0.0], ["O", 0.25, 0.0, 0.338, 0.0], ["O", 0.75, 0.5, 0.338, 0.0], ["Br", 0.25, 0.0, -2.753, 0.0], ["Br", 0.75, 0.5, -2.753, 0.0], ["Br", 0.25, 0.5, 2.753, 0.0], ["Br", 0.75, 0.0, 2.753, 0.0]], "relaxed_in": "r²SCAN+U+rVV10 (U = 1 eV on V)"}, "bulk_crystal": {"origin_choice": 2, "cell": {"a": 3.418, "b": 3.759, "c": 8.42}, "sites": [["V", "2a", 0.25, 0.25, 0.1069], ["O", "2b", 0.25, 0.75, 0.0401], ["Br", "2b", 0.25, 0.75, 0.6731]], "relaxed_in": "r²SCAN+U+rVV10 (U = 1 eV on V)", "starting_structure": "a measured one from the Crystallography Open Database"}}, "values": {"exfoliation_energy_meV_per_Å2": 15.8, "exfoliation_energy_meV_per_atom": 34, "layer_band_gap_eV": 1.46, "layer_gap_is_direct": null, "layer_least_direct_gap_eV": 1.52, "layer_least_direct_gap_at": "k = (0.5, 0)", "layer_band_gap_hse06_eV": 2.81, "layer_ionisation_energy_eV": 6.29, "layer_electron_affinity_eV": 4.83, "layer_magnetic_order": "antiferromagnetic", "layer_thickness_between_outermost_nuclei_Å": 5.51, "layer_strain_when_freed_percent": 0.0, "layer_spacing_in_the_crystal_Å": 8.42, "shortest_contact_between_layers_Å": 3.86}, "ground_state": {"method": "r²SCAN+U+rVV10", "program": "dft", "energy_above_hull_meV_per_atom": 0, "magnetic_order": "antiferromagnetic"}, "notes_on_the_results": {"notes": ["The layer's gap comes out indirect, with its valence top at a point near k = (0.46, −0.51) and its conduction bottom at a point near k = (0.24, −0.15), but by under 0.1 eV, too little for the method to settle.", "In HSE06, by the DFT code, at the same positions and without spin–orbit coupling, the layer's gap is 2.81 eV. The crystal's gap in HSE06 is 2.81 eV.", "The cell given is the layer's magnetic one, with 2 times the area of its chemical cell.", "Its electrons with a Hubbard U keep the orbitals that they fill in the crystal.", "The remaining notes are on the crystal's structure and ground state.", "In its magnetic order, a distortion strains the crystal by up to 0.4%, which is averaged out in the structure that is given."]}, "run_times": {"this_property": ["r²SCAN+U+rVV10 single point, 3 runs (12 atoms, 100 k-points, spin-polarised): 6 to 13 s each on 16 vCPUs (AMD EPYC), summing to 29 s.", "r²SCAN+U+rVV10 single point, 2 runs (12 atoms, 25 k-points, spin-polarised, cell with vacuum): 37 to 41 s each on 4 vCPUs (AMD EPYC).", "r²SCAN+U+rVV10 relaxation in a fixed cell, 4 runs (12 atoms, 25 k-points, spin-polarised, cell with vacuum): from 13 s (2 steps) to 20 s (5 steps) on 16 vCPUs (AMD EPYC), summing to 68 s.", "r²SCAN+U+rVV10 single point with band energies, 3 runs (12 atoms, 25 k-points, spin-polarised, cell with vacuum): from 17 s (bands at 30 k-points) to 39 s (bands at 61 k-points) on 16 vCPUs (AMD EPYC), summing to 77 s.", "HSE06 single point with band energies (12 atoms, 16 k-points, bands at 4 k-points, spin-polarised, cell with vacuum): 27 s on 32 vCPUs (AMD EPYC).", "HSE06 single point with band energies (12 atoms, 32 k-points, bands at 3 k-points, spin-polarised): 28 s on 16 vCPUs (AMD EPYC).", "Together these used 73 vCPU-minutes."]}}